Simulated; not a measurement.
{"formula": "Cd2Sn2SbP3", "space_group": "C2", "property": "point defect", "of": {"defect": "Nb on Sn's site"}, "method": {"name": "r²SCAN+rVV10 supercell at one k-point, searched from several starting structures in PBEsol, corrected for its size, and set against HSE06's band edges", "program": "VASP 6.6.1, with our DFT code for the band edges and the permittivity, and pydefect 0.10.1 for the correction"}, "notes": ["Where Nb has a partly filled d or f shell, its levels are less sure, since r²SCAN misplaces such a shell.", "Only the nearest neighbours are listed, so longer bonds may be left out."], "caution": "Some of these results are doubtful; see the notes after them.", "values": {"host_band_gap_eV": 0.8, "stable_charges": [1, 0], "transition_levels": [{"charges": "+1/0", "above_valence_band_eV": 0.42, "below_conduction_band_eV": 0.39}], "formation_energy_with_fermi_level_at_valence_band_top_eV": {"+1": 1.8, "0": 2.21, "-1": 3.26}, "formation_energy_with_fermi_level_in_mid_gap_eV": 2.2, "growth_for_these_energies": {"favours_the_defect": "most", "chemical_potentials_from_elements_at_0_K_eV": {"Nb": -1.98, "Sn": 0.0}, "in_equilibrium_with": ["the phases into which the crystal would decompose, in its place", "solid CdSnP₂ from the Materials Project", "solid CdSnSb₂ from the Materials Project", "solid CdSb from the Materials Project", "solid NbP from the Materials Project"]}, "unpaired_electrons": {"+1": 0, "0": 1}, "capture_of_a_carrier": {"charge_before": 0, "captures": "hole", "zero_phonon_line_eV": 0.42, "relaxation_energy_eV": 0.08, "mean_phonon_energy_meV": null, "huang_rhys_factor": null, "classical_barrier_to_nonradiative_capture_eV": null, "emission_peak_if_radiative_eV": 0.33, "emission_width_at_300_K_eV": 0.15}}, "structure": {"cell": {"a": 13.273, "b": 6.029, "c": 6.097, "beta": 116.65}, "sites": [["Cd", "4c", 0.1358, 0, 0.8632], ["Sn", "4c", 0.1286, 0.5332, 0.3909], ["Sb", "2a", 0, 0.2603, 0], ["P", "2b", 0, 0.7672, 0.5], ["P", "4c", 0.2505, 0.2739, 0.7393]], "relaxed_in": "r²SCAN+rVV10", "starting_structure": "a calculated one from the Open Quantum Materials Database"}, "ground_state": {"method": "r²SCAN+rVV10", "program": "our DFT code", "energy_above_hull_meV_per_atom": 25, "magnetic_order": "none"}, "notes_on_the_results": {"notes": ["Charges from +1 to −3 were calculated, in a supercell of 48 atoms whose images lie 11.3 Å apart. There, at one mean-value k-point, away from Γ, VASP relaxed 20 defect structures with PBEsol, and then, with r²SCAN+rVV10, the best at each charge that the defect held. A relaxation stops, often at its first step in the second functional, once it is predicted to gain under 4 meV more in the first or 8 meV in the second, and that gain is counted. One that runs out of steps may have up to 50 meV left. The size correction (after Kumagai and Oba) uses a static permittivity of 13.3 to 14.7 by axis, from our DFT code's perturbation theory with r²SCAN. That functional gives this crystal a direct gap of only 0.48 eV, so the permittivity is a rough one, from a coarse k-mesh that avoids the points of high symmetry.", "Aligned by the mean electrostatic potential, HSE06's valence-band top lies 0.21 eV below r²SCAN+rVV10's, and its conduction-band bottom 0.14 eV above r²SCAN+rVV10's, whose gap is 0.45 eV with the supercell's settings. These values leave out spin–orbit coupling, which narrows the ground state's gap by 0.05 eV. Unless it is said below, a deep level stays put while those edges move, so its depth changes by that edge's shift.", "No negative state was found to be stable in the gap (though the crossing (0/−1) lies only 0.25 eV inside the conduction band).", "At a charge of +1, it has 3 P at 2.41 Å and 1 Sb at 2.69 Å, where Sn had 3 P at 2.54 Å and 1 Sb at 2.77 Å. At a charge of 0, with one unpaired electron and 77% of the atoms' spin on one Nb, it has 3 P at 2.43 Å and 1 Sb at 2.71 Å, where Sn had 3 P at 2.54 Å and 1 Sb at 2.77 Å.", "These energies put the crystal 25 meV per atom above its competing phases of other formulas, which is within the functional's error, so it is taken as level with them, which narrows the chemical potentials' range or fixes them.", "At a charge of 0 the defect can capture a hole from the valence-band top, which frees 0.42 eV. The atoms then move, by 1.6 amu^½ Å in mass-weighted distance, and give 0.08 eV to phonons, so the emission peaks at 0.33 eV. Of that relaxation, 0.03 eV is the correction for the cell's size, mostly for the ions' polarisation beyond it. The motion and its forces are only those within the cell. They relax too little within the cell for the phonons' energy to be told from noise, but by a classical estimate the band is 0.15 eV wide at half its height at 300 K. As it came, that energy is 30 meV, for a Huang–Rhys factor of 2.8, which is only for information. The two states' parabolas cross 0.34 eV up, which is the classical barrier to capture without light. Any error in HSE06's gap passes into these energies. This isn't the light of a transition within Nb's own d or f shells, which wasn't calculated. With so little relaxation the barrier can't be told from noise either. In our tests in GaN, this method's emission peaks were 0.15 to 0.9 eV too low.", "With the Fermi level at the valence-band top, the formation energy is 5.01 eV at a charge of −2 and 6.90 eV at −3. By these runs those charges are never stable, and in a larger cell the defect may not keep them.", "The remaining notes are on the crystal's structure and ground state.", "In r²SCAN+rVV10, a gap as narrow as this crystal's is often half the real one, or less."], "on_the_method": {"known_error": "Twenty donors' levels were 0.15 eV from measured ones on average, but the seven deeper than 0.1 eV were 0.4 off and the worst 1.4; formation energies were 0.5 eV off for Schottky and Frenkel pairs, nearly all in halides, and a like calculation of neutral oxygen vacancies was 0.8 eV off."}}, "run_times": {"this_property": ["Our DFT code, r²SCAN single point, 2 runs (8 atoms): 21 s (50 k-points) and 29 s (200 k-points) on 4 vCPUs.", "Our DFT code, r²SCAN single point with band energies, 2 runs (8 atoms, 120 k-points): 11 s (bands at 5 k-points) and 71 s (bands at 180 k-points) on 4 vCPUs.", "Our DFT code, HSE06 single point with band energies (8 atoms, 75 k-points, bands at 1 k-point): 83 s on 16 vCPUs (AMD EPYC).", "Our DFT code, r²SCAN single point with band energies (8 atoms, 5×5×5 k-mesh, bands at 4 k-points): 10 s on 4 vCPUs (AMD EPYC 9R45).", "Our DFT code, r²SCAN DFPT permittivity and Born charges with their ground state (8 atoms, 48 k-points): 8.2 min on 4 vCPUs (Intel Xeon Platinum 8488C).", "Our DFT code, r²SCAN DFPT Γ-point phonons with their ground state (8 atoms, 48 k-points): 40 min on 4 vCPUs (Intel Xeon 6975P-C).", "pydefect, finite-size charge corrections, 32 runs: 2 to 3 s each on 4 vCPUs (AMD EPYC), summing to 65 s.", "Its runs, timed or not, include those on the perfect crystal, and any on an element, but not those behind its hull of competing phases."]}}